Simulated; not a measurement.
{"property": "formation energy and charge levels of a defect in a 2D semiconductor or insulator", "host": "monolayer WTe₂ (2H)", "formula": "WTe2", "defect": "Sb on a site of Te", "symbol": "Sb_Te", "series": ["Atoms on a site of Te, in monolayer WTe₂, with what is put in changing", "Monolayers with Sb on the site of an anion, with the host changing"], "method": "Plane-wave PAW DFT in our DFT code, on a free-standing monolayer that repeats only in its plane, with no symmetry and no vibrations. r²SCAN+rVV10 made 63 rough relaxations in a cell of 36 sites at one k-point, from different sites, remade bonds, random moves and net spins, and from the lowest neutral shapes among 120 relaxations in a learned potential. The search had no starts from the learned potential PET-MAD. In 3,051 other cases its starts gave a neutral form over 0.1 eV (4% of a typical gap) below the other first starts' in 1.0%, and such a form of another defect in 2.4%. That test covered only neutral states. r²SCAN+rVV10 relaxed the lowest few at each charge in the main cell of 108 sites at Γ, and HSE06, which has no dispersion here, relaxed the lowest few of those, and each charge's shape at the next. r²SCAN+rVV10 also tried HSE06's lowest. rev-vdW-DF2 relaxed only r²SCAN+rVV10's lowest, or failing that HSE06's. Each of these three functionals has its own lattice, which is held. Forces were brought under 0.025 eV/Å. The charges from −2 to +2 were tried. The screened hybrid is a single point on HSE06's structure. It is r²SCAN with a share of exact exchange that follows the sheet's calculated screening, from 5% at short range to 100% at long range. Spin–orbit coupling is only in the values that name it, which are single points with any moment along the normal. Each listed charge's lowest state in the main cell was tested by our DFT code's search for lower electronic states. A charged cell is corrected to a lone defect by our own form of the dielectric-slab correction (after Komsa and others, Phys. Rev. X 4, 031044), with r²SCAN+rVV10's static polarisabilities and the far atoms' potentials.", "lab_check_and_known_error": "This kind missed its lab check for levels, sites and ionisation energies, and passed it for the type of doping. The levels were measured by tunnelling in Mo and W dichalcogenides on substrates, while these sheets are free, and are themselves uncertain by 0.1 to 0.35 eV. With spin–orbit shifts added, HSE06's one-electron levels missed 21 measured depths by 0.30 eV on average (14% of the gap, against a mark of 10%), mostly by being shallower, and ordered 87% of clearly different pairs rightly. Its charge transition levels missed 12 by 0.29 eV (15%), the screened hybrid's by 0.27 (14%), and both ordered only 55% rightly. HSE06 had the measured type of doping in 24 of 26 cases, and the site, shape or spin in 10 of 14, some of them measured on thicker crystals, and two hosts' ionisation energies missed by 3% on average. Before doubtful measurements were set aside those were 25 of 29, 10 of 15 and, for three hosts, 6%. No formation energy was checked against a measurement. In r²SCAN+rVV10, and mostly in Mo and W dichalcogenides, a cell about twice as large moved formation energies and levels by 0.02 eV on average (under 1% of the mean energy or gap), though a shallow carrier's can move by 0.2. In that functional VASP repeated 49 formation energies to 0.02 eV on average (0.7% of their mean size), and 99 levels to under 0.01 eV (0.3% of the gap). In 59 cases from across this kind, a search with three times the starts found an HSE06 state that was over 0.1 eV lower (4% of a typical gap) at 10 of 195 charges, by up to 0.85 eV, though at none in a Mo or W dichalcogenide.", "definitions": "A defect counts as named while its guests stay near their sites and no other atom leaves its own by most of a bond. Other defects of the same atoms, such as swaps, weren't searched in full. Charge transition levels are thermodynamic, between the lowest shapes and spins found at each charge, and include the weakly screened energy of charging a sheet in vacuum. Of the band gaps, only the screened hybrid's and G₀W₀'s have that energy too, so a level just beyond another method's edge (a negative depth) can be inside a free sheet's gap. The screened hybrid's depths can be a few tenths of an eV too large, as its gap is mostly wider than G₀W₀'s and lacks spin–orbit coupling. A substrate or a dielectric would narrow the gap, and make donors and acceptors shallower. A carrier spreads over the cell if its mean weight on the outer half of the atoms is over 60% of that on all. A charge that is only such a carrier isn't counted, and a method that doesn't hold a charge has no value for its levels. A defect that is positive at mid-gap acts as a donor, and one that is negative as an acceptor, while a neutral one may still be a deep trap. There two charges are given where a level lies within 0.1 eV, and a neutral defect's spread carrier counts as given up. The screening length is 2π times the in-plane polarisability. One-electron levels are Kohn–Sham eigenvalues above that method's valence band, aligned by the far atoms with no charge correction. They're among the ten bands on either side of the last filled one, less those that spread over the cell. Without spin or spin–orbit coupling each holds two electrons. HSE06's solid reservoirs have r²SCAN+rVV10's cells, which are scaled to its own minimum unless they hold layers, chains or molecules. In a limit that is rich in one of the host's elements, the monolayer sets the other's, and no further compound is considered. A method in which the monolayer is unstable against its elements has no such limits. Heights count from the bent sheet, and nearest atoms are in Å from the defect's middle, with z along the normal. Moments are Hirshfeld's. A small v is a vacancy.", "notes": ["This semiconducting 2H form of WTe₂ is metastable. In r²SCAN+rVV10 the 1T′ monolayer is 0.12 eV lower for each formula unit.", "Sb_Te(+1) has another spin within 0.05 eV in HSE06, so its spin is undecided.", "At the charge +2, r²SCAN+rVV10 didn't hold a further hole at the defect.", "At the charge -2, r²SCAN+rVV10 didn't hold a further electron at the defect.", "In the screened hybrid the charge +1 is stable over less than 0.15 eV, which is within the method's error."], "host_values": {"lattice_constants_Å": {"HSE06": [3.52], "r²SCAN+rVV10": [3.538], "rev-vdW-DF2": [3.541]}, "bonds_in_HSE06_Å": {"W–Te": [2.71]}, "band_gap_eV": {"HSE06": 1.53, "screened hybrid": 1.9, "r²SCAN+rVV10": 1.18, "rev-vdW-DF2": 1.1, "r²SCAN+rVV10 with spin–orbit coupling": 0.86, "G₀W₀ from r²SCAN, on HSE06's structure": 1.71}, "valence_band_from_the_vacuum_eV": {"HSE06": -5.0, "screened hybrid": -5.2, "r²SCAN+rVV10": -4.88, "rev-vdW-DF2": -4.9, "r²SCAN+rVV10 with spin–orbit coupling": -4.59}, "static_screening_length_in_r²SCAN+rVV10_Å": 61.4, "carriers_trapped_by_the_perfect_sheet": {"about": "In the same cells and methods, the sheet with no defect was searched for a pair of holes or of electrons that traps itself, from joined atoms and broken bonds, and in HSE06 for a single carrier, from a few distortions. A positive depth means that they are lower trapped than in the band, and a negative one that the state is metastable. No barrier to trapping was calculated, and none of this was checked against a measurement.", "states": [{"carriers": "an electron", "structure_in_HSE06": "No bond is made or broken. The largest moment is 0.49 μB, on W.", "transition": "(0/-1)", "below_the_conduction_band_eV": {"HSE06": -0.28, "screened hybrid": -0.08}}]}, "formation_energy_eV_per_formula_unit": {"HSE06": -0.39, "r²SCAN+rVV10": 0.01, "rev-vdW-DF2": 0.06}}, "formation_energy_when_neutral_eV": {"from solid Sb (R-3m) and solid Te (P3_121)": {"HSE06": 1.43, "r²SCAN+rVV10": 1.34, "rev-vdW-DF2": 1.25}, "on the two limits": "They are lower bounds, since a guest's own compounds with the host's elements may form first, which can raise them by several eV.", "W-rich, with Sb from solid Sb (R-3m)": {"HSE06": 1.24}, "Te-rich, with Sb from solid Sb (R-3m)": {"HSE06": 1.43}}, "charge_with_the_Fermi_level_at_mid_gap": {"HSE06": "-1", "screened hybrid": "-1", "r²SCAN+rVV10": "-1", "rev-vdW-DF2": "-1"}, "charges_stable_within_the_gap": {"HSE06": [0, -1], "screened hybrid": [1, 0, -1]}, "charge_transition_levels": [{"transition": "(+1/0)", "from_the_vacuum_eV": {"HSE06": -5.12, "screened hybrid": -5.1, "r²SCAN+rVV10": -5.08, "rev-vdW-DF2": -5.1}, "above_the_valence_band_eV": {"HSE06": -0.12, "screened hybrid": 0.1, "r²SCAN+rVV10": -0.2, "rev-vdW-DF2": -0.2}, "below_the_conduction_band_eV": {"HSE06": 1.65, "screened hybrid": 1.8, "r²SCAN+rVV10": 1.38, "rev-vdW-DF2": 1.3}}, {"transition": "(0/-1)", "caution": "Some of these results are doubtful; see the notes after them.", "from_the_vacuum_eV": {"HSE06": -4.53, "screened hybrid": -4.5, "r²SCAN+rVV10": -4.5, "rev-vdW-DF2": -4.53, "r²SCAN+rVV10 with spin–orbit coupling": -4.29}, "above_the_valence_band_eV": {"HSE06": 0.46, "screened hybrid": 0.7, "r²SCAN+rVV10": 0.37, "rev-vdW-DF2": 0.36, "r²SCAN+rVV10 with spin–orbit coupling": 0.3}, "below_the_conduction_band_eV": {"HSE06": 1.06, "screened hybrid": 1.2, "r²SCAN+rVV10": 0.8, "rev-vdW-DF2": 0.73, "r²SCAN+rVV10 with spin–orbit coupling": 0.56}, "notes_on_the_results": {"caution": ["In r²SCAN+rVV10 with spin–orbit coupling a carrier spreads over the cell, unlike in HSE06."]}}], "agreement_of_the_methods": "HSE06, r²SCAN+rVV10 and rev-vdW-DF2 agree on the sign of the formation energy from the elements, and span 0.18 eV, or 13% of the largest. HSE06, screened hybrid, r²SCAN+rVV10 and rev-vdW-DF2 agree on its charge at mid-gap. From the vacuum, the 4 functionals' (+1/0) levels span 0.04 eV, or 3% of HSE06's gap. From the vacuum, the 4 functionals' (0/-1) levels span 0.03 eV, or 2% of HSE06's gap.", "states": [{"charge": 1, "method": "HSE06", "net_spin_μB": 0, "structure": "One Sb lies 0.15 Å outwards from a site of Te, with 3 W at 2.77 Å.", "Bader_charges_e": ["Sb -0.05"], "one_electron_levels_in_the_gap_eV": {"HSE06": ["0.32: empty, 59% on W, 33% on Te, 8% on Sb"]}, "charge_correction_eV": 0.63, "nearest_atoms": ["Sb 0.00 0.00 1.93", "W 1.69 0.97 -0.02", "W -0.14 -1.93 -0.05", "W -1.75 0.84 -0.05", "Te -1.74 2.98 1.71", "Te 1.72 -2.99 1.71", "Te -1.76 -3.02 1.81", "Te -3.50 -0.01 1.82", "Te 3.50 0.02 1.79", "Te 1.77 3.02 1.78", "Te 0.00 0.00 -1.90"], "next_states_found": [{"higher_by_eV": {"HSE06": 0.04}, "net_spin_μB": 2, "structure": "One Sb lies 0.18 Å outwards from a site of Te, with 3 W at 2.77 Å."}]}, {"charge": 0, "method": "HSE06", "net_spin_μB": 1, "structure": "One Sb lies 0.12 Å outwards from a site of Te, with 3 W at 2.76 Å.", "largest_moments_μB": ["W 0.18", "W 0.17", "Sb 0.08", "W 0.08", "W 0.07"], "Bader_charges_e": ["Sb -0.11"], "one_electron_levels_in_the_gap_eV": {"HSE06": ["0.38: down, empty, 61% on W, 30% on Te, 9% on Sb"], "r²SCAN+rVV10 with spin–orbit coupling": []}, "nearest_atoms": ["Sb 0.00 0.00 1.89", "W 1.72 0.99 -0.02", "W -1.75 0.92 -0.04", "W -0.07 -1.98 -0.04", "Te -1.74 3.00 1.74", "Te 1.73 -3.01 1.74", "Te -1.76 -3.03 1.79", "Te -3.50 -0.01 1.80", "Te 1.76 3.02 1.78", "Te 3.50 0.01 1.78", "Te 0.00 0.00 -1.87"]}, {"charge": -1, "method": "HSE06", "net_spin_μB": 0, "structure": "One Sb lies 0.07 Å outwards from a site of Te, with 3 W at 2.76 Å.", "Bader_charges_e": ["Sb -0.16"], "one_electron_levels_in_the_gap_eV": {"HSE06": [], "r²SCAN+rVV10 with spin–orbit coupling": []}, "charge_correction_eV": 0.68, "nearest_atoms": ["Sb 0.00 0.00 1.85", "W 0.00 -2.01 -0.03", "W 1.74 1.00 -0.03", "W -1.74 1.00 -0.03", "Te -1.75 3.02 1.77", "Te 1.75 -3.02 1.77", "Te 3.49 0.00 1.77", "Te 1.75 3.02 1.77", "Te -1.74 -3.02 1.77", "Te -3.49 0.00 1.77", "Te 0.00 0.00 -1.84"]}], "lowest_neutral_shapes_of_the_search": [{"method": "r²SCAN+rVV10, roughly, in the small cell", "above_the_lowest_eV": 0.0, "net_spin_μB": 1, "structure": "One Sb lies 0.17 Å outwards from a site of Te, with 3 W at 2.77 Å."}, {"method": "r²SCAN+rVV10, roughly, in the small cell", "above_the_lowest_eV": 0.23, "net_spin_μB": 1, "structure": "One Sb lies 0.29 Å inwards from a site of Te, with 3 W at 2.72 Å and 1 Te at 3.12 Å."}, {"method": "r²SCAN+rVV10, roughly, in the small cell", "above_the_lowest_eV": 2.27, "net_spin_μB": 1, "structure": "One W lies 0.28 Å along the normal and 1.35 Å sideways from a site of W, with 3 W at 2.59, 2.82 and 3.48 Å, 1 Sb at 2.69 Å and 6 Te at 2.69, 2.76 (×2), 2.98, 3.12 and 3.19 Å. From it, that site's other neighbours are 1 Te at 4.33 Å. One Sb lies 0.44 Å outwards and 0.30 Å sideways from a site of Te, with 3 W at 2.69, 2.80 and 2.94 Å and 1 Te at 3.31 Å. Those two sites are 2.72 Å apart. Of the host's atoms, these have drawn together: W–W from 3.54 to 3.16 Å."}, {"method": "r²SCAN+rVV10, roughly, in the small cell", "above_the_lowest_eV": 2.3, "net_spin_μB": 1, "structure": "One W lies 0.23 Å along the normal and 1.38 Å sideways from a site of W, with 3 W at 2.59, 2.80 and 3.48 Å, 6 Te at 2.66, 2.75 (×2), 3.01, 3.10 and 3.18 Å and 1 Sb at 2.73 Å. From it, that site's other neighbours are 1 Te at 4.35 Å. One Sb lies 0.15 Å outwards and 0.11 Å sideways from a site of Te, with 3 W at 2.71, 2.73 and 3.00 Å. Those two sites are 2.72 Å apart. Of the host's atoms, these have drawn together: W–W from 3.54 to 3.15 Å."}], "run_times": ["r²SCAN+rVV10 single point in our DFT code (36 atoms): 15 s on 4 vCPUs (AMD EPYC).", "r²SCAN+rVV10 rough relaxations of the search, up to eight in turn, in our DFT code, 18 runs (36 atoms): 35 to 2,414 s each on 4 vCPUs (AMD EPYC 9755).", "relaxations with a learned potential, and not DFT (36 atoms): 4 s on one shared H100.", "r²SCAN+rVV10 single point in our DFT code, 5 runs (108 atoms): 45 to 258 s each on 16 vCPUs (AMD EPYC, AMD EPYC 9755).", "r²SCAN+rVV10 relaxation in our DFT code, 11 runs (108 atoms): 176 to 613 s each on 16 vCPUs (AMD EPYC 9755, Intel Xeon 6975P-C).", "HSE06 single point in our DFT code (108 atoms): 13 s on one H100.", "HSE06 relaxation in our DFT code, 6 runs (108 atoms): 14 to 30 s each on one H100.", "HSE06 search for a lower electronic state in our DFT code, 3 runs (108 atoms): 45 to 60 s each on one H100.", "r²SCAN+rVV10 search for a lower electronic state in our DFT code, 3 runs (108 atoms): 642 to 933 s each on 16 vCPUs (AMD EPYC 9755).", "screened hybrid single point in our DFT code (108 atoms): 33 s on one H200.", "screened hybrid single point with a search for a lower electronic state in our DFT code, 3 runs (108 atoms): 56 to 128 s each on one H100.", "rev-vdW-DF2 single point in our DFT code (108 atoms): 26 s on 16 vCPUs (AMD EPYC).", "rev-vdW-DF2 relaxation with a search for a lower electronic state in our DFT code, 3 runs (108 atoms): 109 to 416 s each on 16 vCPUs (AMD EPYC 9755).", "r²SCAN+rVV10 spin–orbit single point in our DFT code (108 atoms): 17 s on one H200.", "r²SCAN+rVV10 spin–orbit single point with a search for a lower electronic state in our DFT code, 3 runs (108 atoms): 24 to 53 s each on one H100."]}